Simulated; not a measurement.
{"formula": "Cs3RbV2O7", "space_group": "C2/m", "property": "spin–orbit splittings at the band edges", "method": {"name": "r²SCAN with spin–orbit coupling", "program": "dft", "known_error": "In our tests on 11 semiconductors with no atom heavier than tellurium, r²SCAN's split-off energies were typically 5% under the measured ones (in Carrier and Wei, arXiv:cond-mat/0403409), while its gaps are usually too narrow, and its spin splittings have had only one test against measurement (Sakano et al., arXiv:1205.3005)."}, "notes": ["The bands, and so the gap, were made self-consistent with spin–orbit coupling, with no atom moved.", "The crystal has an inversion, which with time reversal keeps every level twofold, so no band's spins are split.", "Coordinates of k are in the reciprocal axes of the conventional cell.", "The remaining notes are on the crystal's structure and ground state.", "In a chromate or an alkali metal's vanadate, the gap in r²SCAN can be too wide, as four were by 15 to 23% in our tests."], "caution": "The crystal's structure or ground state is in some doubt; see the notes after the results.", "values": {"r²SCAN_gap_without_the_coupling_eV": 3.91, "r²SCAN_gap_with_the_coupling_eV": 3.9, "valence_top_at": "Γ", "conduction_bottom_at": "zone-boundary point k = (1, 0, 0)", "valence_spin_splitting_meV": 0, "valence_spin_splitting_coefficient_α_eV_Å": 0, "conduction_spin_splitting_meV": 0, "conduction_spin_splitting_coefficient_α_eV_Å": 0}, "structure": {"cell": {"a": 10.878, "b": 6.647, "c": 7.822, "beta": 103.49}, "sites": [["Cs", "2a", 0, 0, 0], ["Cs", "4i", 0.3281, 0, 0.7967], ["Rb", "2c", 0, 0, 0.5], ["V", "4i", 0.3669, 0, 0.3098], ["O", "2d", 0, 0.5, 0.5], ["O", "4i", 0.2267, 0, 0.366], ["O", "8j", 0.1184, 0.2926, 0.8079]], "relaxed_in": "r²SCAN", "starting_structure": "a calculated one from the Open Quantum Materials Database"}, "ground_state": {"method": "r²SCAN", "program": "dft", "energy_above_hull_meV_per_atom": 7, "magnetic_order": "none"}, "notes_on_the_results": {"notes": ["Without the coupling, neither edge is a threefold level that lies clear of the other bands, so no split-off energy is given.", "The remaining notes are on the crystal's structure and ground state.", "The crystal lies 7 meV per atom above another structure of this formula, one from OQMD in space group C2/m too but with its atoms arranged differently."]}, "run_times": {"this_property": ["r²SCAN+SOC single point with band energies (13 atoms, 36 k-points, with a search for the band edges over many further k-points): 13 s on 16 vCPUs (Intel Xeon)."]}}